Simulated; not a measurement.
{"formula": "Cu2Ga2TeS3", "space_group": "C2", "property": "Seebeck coefficient against doping and temperature", "of": {"carriers": "electrons"}, "method": {"name": "Boltzmann equation at a constant relaxation time, on HSE06's bands with spin–orbit coupling, as our own script fitted them to its levels and r²SCAN's", "program": "The DFT code and BoltzTraP2 26.3.1", "known_error": "In our tests on 16 doped crystals with gaps under 1 eV in r²SCAN, it missed 66 measured coefficients by 20 μV/K in the median, and nine in ten by under 70."}, "notes": ["BoltzTraP2 interpolated the bands from 327 k-points that symmetry leaves distinct, and misses further points near the edges by about 2 meV.", "Each mass is that of one parabolic band with as many electrons and the same conductivity or Seebeck coefficient.", "The values without an axis are for grains of all orientations side by side. In so low a symmetry the axes are the conductivity's principal ones, which are found anew at each doping and temperature.", "While one sign of carrier conducts, the coefficient depends on how the relaxation time changes with energy, and not on its length. The second set of values has scattering in proportion to the density of states, which in doped crystals missed measurements by more, nearly always falling short, and sometimes had the wrong sign.", "Doping only moves the Fermi level in the static crystal's bands, which is crude at 10²¹ per cm³. Phonon drag and polarons are left out, and whether the crystal can be so doped or so heated isn't calculated.", "The remaining notes are on the crystal's structure and ground state.", "r²SCAN puts Cu's and Ag's filled d levels too high, so such a compound's gap is typically 0.6 to 1.1 eV too narrow, and can close."], "caution": "Some of these results are doubtful; see the notes after them.", "structure": {"cell": {"a": 12.141, "b": 5.484, "c": 5.513, "beta": 116.31}, "sites": [["Cu", "4c", 0.1382, 0, 0.8629], ["Ga", "4c", 0.1301, 0.5417, 0.3961], ["Te", "2a", 0, 0.2593, 0], ["S", "2b", 0, 0.78, 0.5], ["S", "4c", 0.25, 0.2769, 0.746]], "relaxed_in": "r²SCAN", "starting_structure": "a calculated one from the Open Quantum Materials Database"}, "values": {"net_doping_per_cm3": [1e+18, 1e+19, 1e+20, 1e+21], "seebeck_coefficient_microvolt_per_K": {"300 K": [-274, -108, -30, null], "600 K": [-366, -182, -61, null], "900 K": [-426, -236, -97, null]}, "seebeck_coefficient_with_scattering_by_density_of_states_microvolt_per_K": {"300 K": [-224, -68, -7, null], "600 K": [-308, -128, -15, null], "900 K": [-360, -171, -28, null]}, "seebeck_coefficient_by_axis_microvolt_per_K": {"best conducting": {"300 K": [-274, -108, -29, null], "600 K": [-366, -181, -60, null], "900 K": [-425, -235, -95, null]}, "second": {"300 K": [-273, -108, -30, null], "600 K": [-366, -182, -62, null], "900 K": [-426, -236, -98, null]}, "third": {"300 K": [-274, -108, -30, null], "600 K": [-367, -182, -61, null], "900 K": [-426, -236, -97, null]}}, "conductivity_over_relaxation_time_1e18_per_ohm_m_s": {"300 K": [0.15, 1.4, 9.9, null], "600 K": [0.13, 1.3, 9.6, null], "900 K": [0.12, 1.2, 9.1, null]}, "conductivity_over_relaxation_time_by_axis_1e18_per_ohm_m_s": {"best conducting": {"300 K": [0.15, 1.4, 10, null], "600 K": [0.14, 1.3, 9.9, null], "900 K": [0.13, 1.2, 9.4, null]}, "second": {"300 K": [0.15, 1.4, 10, null], "600 K": [0.14, 1.3, 9.9, null], "900 K": [0.12, 1.2, 9.4, null]}, "third": {"300 K": [0.14, 1.3, 9.4, null], "600 K": [0.13, 1.2, 9.2, null], "900 K": [0.12, 1.1, 8.7, null]}}, "undoped_seebeck_coefficient_microvolt_per_K": {"900 K": -618}, "undoped_seebeck_coefficient_with_scattering_by_density_of_states_microvolt_per_K": {"900 K": -963}, "undoped_seebeck_coefficient_by_axis_microvolt_per_K": {"best conducting": {"900 K": -625}, "second": {"900 K": -618}, "third": {"900 K": -611}}, "undoped_conductivity_over_relaxation_time_1e18_per_ohm_m_s": {"900 K": 0.0001}, "undoped_conductivity_over_relaxation_time_by_axis_1e18_per_ohm_m_s": {"best conducting": {"900 K": 0.00011}, "second": {"900 K": 0.0001}, "third": {"900 K": 9.8e-05}}, "undoped_carriers_of_each_sign_per_cm3": {"900 K": 690000000000000.0}, "fermi_level_above_the_conduction_band_bottom_eV": {"300 K": [-0.01, 0.08, 0.35, null], "600 K": [-0.09, 0.05, 0.34, null], "900 K": [-0.19, 0.01, 0.31, null]}, "conductivity_mass_in_electron_masses": {"300 K": [0.19, 0.2, 0.28, null], "600 K": [0.21, 0.22, 0.29, null], "900 K": [0.23, 0.24, 0.31, null]}, "seebeck_mass_in_electron_masses": {"300 K": [0.18, 0.18, 0.21, null], "600 K": [0.19, 0.19, 0.22, null], "900 K": [0.2, 0.2, 0.25, null]}, "highest_power_factor_over_relaxation_time_1e10_W_per_m_K2_s": {"300 K": 1.6, "600 K": 4.5, "900 K": 12}, "doping_at_that_power_factor_per_cm3": {"300 K": 7e+18, "600 K": 2e+19, "900 K": 3e+20}, "seebeck_coefficient_at_that_power_factor_microvolt_per_K": {"300 K": -133, "600 K": -138, "900 K": -81}, "with_a_coefficient_of_at_least_100_microvolt_per_K": {"highest_power_factor_over_relaxation_time_1e10_W_per_m_K2_s": {"900 K": 8.5}, "doping_at_that_power_factor_per_cm3": {"900 K": 9e+19}, "seebeck_coefficient_at_that_power_factor_microvolt_per_K": {"900 K": -101}}, "gap_of_these_bands_eV": 1.74}, "ground_state": {"method": "r²SCAN", "program": "dft", "energy_above_hull_meV_per_atom": 42, "magnetic_order": "none"}, "notes_on_the_results": {"notes": ["The bands are r²SCAN's, corrected by a fit to HSE06's own levels at 44 k-points. Near the edges the fit misses a point that is left out of it by about 5 meV, on average.", "The bands have a gap of 1.74 eV, against a gap of 0.96 eV in r²SCAN with spin–orbit coupling.", "Within 0.3 eV of their bottom, the conduction bands have minima at Γ (one valley).", "The undoped values hang on the gap, and the coefficient above all on the assumption that electrons and holes have the same relaxation time. At 900 K they hold only for a perfect crystal, since a real one's defects can outnumber so few carriers. At 900 K the coefficient can be tens of μV/K off, since the sums count no state over 18 kT from the Fermi level. At 300 and 600 K the gap is too wide for the sums to give them.", "A null Seebeck coefficient at one doping is where the Fermi level would lie over 0.5 eV beyond the gap, which wasn't calculated.", "The highest power factor is sought among the dopings of 10¹⁷ to 10²¹ per cm³ that give the coefficient the carriers' own sign, and leave the Fermi level within 0.5 eV of the gap. At 900 K it is still rising at one of those limits. At 900 K its coefficient is under 100 μV/K in size, so the carriers' own conduction of heat would leave a poor thermoelectric."]}, "run_times": {"this_property": ["r²SCAN+SOC single point with band energies, 6 runs (8 atoms, 128 k-points): from 20 s (bands at 5 k-points) to 55 s (bands at 143 k-points) on 16 vCPUs (AMD EPYC), summing to 3.3 min.", "Gaussian-process model of a hybrid's correction to the bands, 3 runs: 2 to 3 s each on 4 vCPUs (AMD EPYC), summing to 7 s.", "HSE06+SOC single point with band energies, 2 runs (8 atoms, 3×3×3 k-mesh, light settings): 2.5 min (bands at 15 k-points) and 3.0 min (bands at 19 k-points) on 16 vCPUs (AMD EPYC).", "BoltzTraP2, band interpolation and Boltzmann transport (8 atoms, 10 bands, 327 irreducible k-points): 35 s on 4 vCPUs (AMD EPYC).", "BoltzTraP2, band interpolation and search for valleys (8 atoms, 10 bands, 327 irreducible k-points): 32 s on 4 vCPUs (AMD EPYC).", "Together these used 2.5 vCPU-hours."]}}